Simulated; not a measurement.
{"material": "Hf0.5Zr0.5O2 with Sn on 6.25% of the cation sites, as a (001) film at -2% biaxial strain", "wanted": "its permittivity, stiffness and piezoelectric constants", "series": ["Hf0.5Zr0.5O2 with 2 X on cation sites, in a cell of 32 formula units, as a (001) film at -2% strain: the element X changes", "Hf0.5Zr0.5O2 with 2 Sn on cation sites, in a cell of 32 formula units, as a (001) film: the strain changes", "Fluorite oxides with 2 Sn on cation sites, in a cell of 32 formula units, as a (001) film at -2% strain: the host changes"], "method": "Plane-wave PAW DFT in our DFT code, at 0 K, in a neutral periodic cell of 32 formula units, Hf15Zr15Sn2O64, with a smooth cutoff centred at 570 eV (510 in HSE06). Structures were searched with the learned potential PET-MAD, and relaxed on the forces of r²SCAN+rVV10. The cations are in one fixed quasi-random arrangement. The search for the tetragonal phase leans against forms in which Hf and Zr lose their eighth bond, so such a form can lie lower. The film is a bulk cell with no surfaces, whose plane is held at this strain from the same composition's stress-free polar phase (positive is tensile). It can stretch and shear out of that plane. The other phases are clamped to that plane, each in the lowest of the orientations that fit it best. One that wasn't found may last in an orientation that fits less well. Values in r²SCAN, PBEsol and LDA are each relaxed again in that functional, on its own lattice. Gaps are between the last filled and the first empty level on four k-points that include Γ, after a search for lower electronic states, and HSE06's are on the r²SCAN+rVV10 structures. Optical permittivities and Born charges are by perturbation theory, on k-points that our DFT code refines. The ions' harmonic response, the stiffness and the Berry phases are by finite differences on the k-point (¼, ¼, ¼).", "definitions": "Permittivities are relative and at fixed strain, stiffnesses are at fixed field, and piezoelectric constants are the proper ones. All are those of one domain, with no part from moving walls, hopping defects or a change of phase. Axes 1, 2 and 3 are x, y and z, which lie along or near each cell's a, b and c. In the polar phase a is the long axis, and c points along the polarisation as counted from the fluorite structure. The tetragonal phase has a cell like the fluorite's, and its fourfold axis is that of its largest shift, which is usually a. d33f is along the normal of the film, with the plane across it clamped. A mean is a third of the trace. Stiffnesses are the slopes of the stress in the strained state, and C13 is that of σ3. The effective polar frequency is that at which one vibration with all the Born charges' strength would give the ions' part of the permittivity. The shifts are means along axis 3, for a field or a strain along it, and linearity is tested only there. Coordinations are Hoppe's effective ones.", "known_errors": ["Mean errors of r²SCAN+rVV10 against measurements at room temperature, with marks that were set beforehand: monoclinic and polar fluorites' static permittivity, 17% on 4 values (mark 25%); bulk yttria-stabilised zirconia's static permittivity, 21% on 4 values (mark 20%) and 44% on 1 change with doping, which misses; doped tetragonal and cubic films' static permittivity, 41% on 6 values (mark 25%), which misses; yttria-stabilised zirconia's optical permittivity, 9% on 1 value (mark 10%).", "For HfO2 and its alloys alone, the sizes were off by these amounts: static permittivity −31 to +145% (8 values).", "For ZrO2 and its alloys alone, the sizes were off by these amounts: static permittivity −11 to +27% (6 values); optical permittivity +9% (1 value).", "Laboratories differ by up to about half on these permittivities. Stiffnesses, piezoelectric constants, strained films and uncompensated vacancies weren't checked against measurements.", "Against denser k-meshes, in one or two doped cells, the semilocal permittivities, stiffnesses and e33 moved by 0.2% at most, and the shears' e by under 2%, but the one k-point splits tetragonal HfO2's two equal principal values by up to 6%.", "In 16 polar cells VASP, along our DFT code's patterns of shifts, differed on average by 2.9% in the ions' part of ε33, 3.7% in e33 and 0.6% in C33.", "In 3 doped hafnias, the standard deviation between two or three quasi-random arrangements was 0 to 2% in the monoclinic phase's mean static permittivity, 1 to 5% in the polar one's, 18 to 39% in the tetragonal one's and 7 to 43% in e33.", "In 5 doped zirconias, the standard deviation between two or three quasi-random arrangements was 0 to 1% in the monoclinic phase's mean static permittivity, 1 to 10% in the polar one's, 2 to 7% in the tetragonal one's and 3 to 32% in e33."], "doubts": ["Some of these results are doubtful; see the notes after them."], "phases": {"polar orthorhombic (Pca2₁)": {"mean_static_permittivity": {"r²SCAN+rVV10": 21.0, "r²SCAN": 21.7, "PBEsol": 22.3, "LDA": 21.1}, "static_permittivity_normal_to_the_film": {"r²SCAN+rVV10": 22.9, "r²SCAN": 23.6, "PBEsol": 23.7, "LDA": 22.4}, "static_permittivity_11_22_33": {"r²SCAN+rVV10": [18.5, 21.8, 22.9], "r²SCAN": [18.9, 22.5, 23.6], "PBEsol": [19.6, 23.5, 23.7], "LDA": [18.6, 22.4, 22.4]}, "mean_optical_permittivity": {"r²SCAN+rVV10": 4.89, "r²SCAN": 4.87, "PBEsol": 5.33, "LDA": 5.33}, "e33_C_per_m2": {"r²SCAN+rVV10": -1.02, "r²SCAN": -0.9, "PBEsol": -0.94, "LDA": -1.13}, "e31_C_per_m2": {"r²SCAN+rVV10": -1.12, "r²SCAN": -1.35, "PBEsol": -1.07, "LDA": -0.87}, "e32_C_per_m2": {"r²SCAN+rVV10": -1.72, "r²SCAN": -1.71, "PBEsol": -1.65, "LDA": -1.62}, "e15_C_per_m2": {"r²SCAN+rVV10": -0.1, "r²SCAN": -0.15, "PBEsol": -0.09, "LDA": -0.04}, "e24_C_per_m2": {"r²SCAN+rVV10": 0.74, "r²SCAN": 0.73, "PBEsol": 0.78, "LDA": 0.81}, "d33f_pm_per_V": {"r²SCAN+rVV10": -2.43, "r²SCAN": -2.14, "PBEsol": -2.34, "LDA": -2.7}, "C11_C22_C33_GPa": {"r²SCAN+rVV10": [454, 409, 419], "r²SCAN": [434, 408, 419], "PBEsol": [434, 391, 403], "LDA": [467, 409, 420]}, "C23_C13_C12_GPa": {"r²SCAN+rVV10": [150, 136, 199], "r²SCAN": [148, 127, 188], "PBEsol": [147, 135, 193], "LDA": [156, 151, 212]}, "C44_C55_C66_GPa": {"r²SCAN+rVV10": [98, 103, 152], "r²SCAN": [96, 97, 147], "PBEsol": [90, 96, 143], "LDA": [95, 104, 152]}, "gap_eV": {"r²SCAN+rVV10": 4.42, "r²SCAN": 4.39, "PBEsol": 3.75, "LDA": 3.8, "HSE06": 5.54}, "lattice_constants_A": {"r²SCAN+rVV10": [5.15, 4.936, 5.13], "r²SCAN": [5.17, 4.946, 5.142], "PBEsol": [5.143, 4.932, 5.127], "LDA": [5.097, 4.896, 5.088]}, "what_explains_them_in_r²SCAN+rVV10": {"angles_deg": [90.1, 90.0, 90.0], "volume_per_cation_site_A3": 32.6, "density_g_per_cm3": 8.448, "by_element": {"Sn": {"coordination": 6.7, "bond_A": 2.106, "bader_charge_e": 2.62, "mean_born_charge_e": 4.6, "shift_against_O_pm_per_MV_per_cm": 0.73, "shift_against_O_pm_per_percent_of_strain": -1.06}, "Hf": {"coordination": 6.8, "bond_A": 2.117, "bader_charge_e": 2.73, "mean_born_charge_e": 5.23, "shift_against_O_pm_per_MV_per_cm": 0.69, "shift_against_O_pm_per_percent_of_strain": -0.8}, "Zr": {"coordination": 6.8, "bond_A": 2.13, "bader_charge_e": 2.69, "mean_born_charge_e": 5.33, "shift_against_O_pm_per_MV_per_cm": 0.74, "shift_against_O_pm_per_percent_of_strain": -0.87}, "O": {"coordination": 3.4, "bond_A": 2.12, "bader_charge_e": -1.35, "mean_born_charge_e": -2.62}}, "mean_stress_in_the_plane_GPa": -10.0, "anions'_mean_polar_shift_A": 0.299, "effective_polar_frequency_per_cm": 328, "ions'_part_of_the_permittivity_33": {"linear": 18.1, "between fields of ±1 MV/cm": 18.1}, "with_the_ions_clamped": {"e33_C_per_m2": 0.66, "C33_GPa": 452}, "ions'_part_of_e33_C_per_m2": {"linear": -1.68, "between strains of ±0.5%": -1.68}}}, "tetragonal (P4₂/nmc)": {"orientation": "It has its fourfold axis along the film's normal.", "mean_static_permittivity": {"r²SCAN+rVV10": 50.4, "r²SCAN": 37.0, "PBEsol": 39.6, "LDA": 50.6}, "static_permittivity_normal_to_the_film": {"r²SCAN+rVV10": 17.6, "r²SCAN": 17.7, "PBEsol": 18.8, "LDA": 22.3}, "static_permittivity's_principal_values": {"r²SCAN+rVV10": [17.6, 47.3, 86.2], "r²SCAN": [17.7, 44.9, 48.5], "PBEsol": [18.7, 43.0, 56.9], "LDA": [22.1, 59.6, 70.1]}, "mean_optical_permittivity": {"r²SCAN+rVV10": 4.86, "r²SCAN": 4.81, "PBEsol": 5.28, "LDA": 5.38}, "gap_eV": {"r²SCAN+rVV10": 4.61, "r²SCAN": 4.68, "PBEsol": 4.02, "LDA": 3.9, "HSE06": 5.73}, "lattice_constants_A": {"r²SCAN+rVV10": [5.15, 4.936, 5.246], "r²SCAN": [5.17, 4.946, 5.286], "PBEsol": [5.143, 4.932, 5.246], "LDA": [5.097, 4.896, 5.143]}, "share_of_Hf_and_Zr_with_eight_bonds_of_those_that_vacancies_allow": {"r²SCAN+rVV10": 0.73, "r²SCAN": 0.4, "PBEsol": 0.47, "LDA": 1.0}, "what_explains_them_in_r²SCAN+rVV10": {"angles_deg": [90.4, 91.1, 90.0], "volume_per_cation_site_A3": 33.33, "density_g_per_cm3": 8.263, "by_element": {"Sn": {"coordination": 5.7, "bond_A": 2.049, "bader_charge_e": 2.6, "mean_born_charge_e": 4.4, "shift_against_O_pm_per_MV_per_cm": 0.5}, "Hf": {"coordination": 6.2, "bond_A": 2.108, "bader_charge_e": 2.73, "mean_born_charge_e": 5.24, "shift_against_O_pm_per_MV_per_cm": 0.51}, "Zr": {"coordination": 6.7, "bond_A": 2.148, "bader_charge_e": 2.7, "mean_born_charge_e": 5.37, "shift_against_O_pm_per_MV_per_cm": 0.49}, "O": {"coordination": 3.2, "bond_A": 2.123, "bader_charge_e": -1.35, "mean_born_charge_e": -2.63}}, "mean_stress_in_the_plane_GPa": -3.8, "anions'_mean_tetragonal_shift_along_a_b_c_A": [0.0, 0.01, 0.3], "effective_polar_frequency_per_cm": 193, "ions'_part_of_the_permittivity_33": {"linear": 13.0, "between fields of ±1 MV/cm": 13.0}}}, "monoclinic (P2₁/c)": {"orientation": "It has its long axis (when stress-free) along the film's normal and its twofold axis in the film's plane.", "mean_static_permittivity": {"r²SCAN+rVV10": 17.6, "r²SCAN": 18.0, "PBEsol": 18.4, "LDA": 17.5}, "static_permittivity_normal_to_the_film": {"r²SCAN+rVV10": 15.2, "r²SCAN": 15.4, "PBEsol": 15.7, "LDA": 15.0}, "static_permittivity's_principal_values": {"r²SCAN+rVV10": [14.8, 18.4, 19.5], "r²SCAN": [14.9, 19.0, 19.9], "PBEsol": [15.4, 19.4, 20.5], "LDA": [14.7, 18.3, 19.6]}, "mean_optical_permittivity": {"r²SCAN+rVV10": 4.74, "r²SCAN": 4.71, "PBEsol": 5.15, "LDA": 5.16}, "gap_eV": {"r²SCAN+rVV10": 4.29, "r²SCAN": 4.26, "PBEsol": 3.63, "LDA": 3.65, "HSE06": 5.38}, "lattice_constants_A": {"r²SCAN+rVV10": [5.15, 4.936, 5.348], "r²SCAN": [5.17, 4.946, 5.38], "PBEsol": [5.143, 4.932, 5.361], "LDA": [5.097, 4.896, 5.31]}, "what_explains_them_in_r²SCAN+rVV10": {"angles_deg": [97.8, 90.0, 90.0], "volume_per_cation_site_A3": 33.67, "density_g_per_cm3": 8.178, "by_element": {"Sn": {"coordination": 6.4, "bond_A": 2.091, "bader_charge_e": 2.62, "mean_born_charge_e": 4.57, "shift_against_O_pm_per_MV_per_cm": 0.54}, "Hf": {"coordination": 6.7, "bond_A": 2.11, "bader_charge_e": 2.71, "mean_born_charge_e": 5.18, "shift_against_O_pm_per_MV_per_cm": 0.4}, "Zr": {"coordination": 6.6, "bond_A": 2.121, "bader_charge_e": 2.68, "mean_born_charge_e": 5.26, "shift_against_O_pm_per_MV_per_cm": 0.42}, "O": {"coordination": 3.4, "bond_A": 2.114, "bader_charge_e": -1.35, "mean_born_charge_e": -2.59}}, "mean_stress_in_the_plane_GPa": -9.3, "effective_polar_frequency_per_cm": 364, "ions'_part_of_the_permittivity_33": {"linear": 10.6, "between fields of ±1 MV/cm": 10.6}}}}, "changes": {"from": "Hf0.5Zr0.5O2 with Sn on 6.25% of the cation sites, as a (001) film at 0% biaxial strain", "the polar phase's static permittivity normal to the film": {"r²SCAN+rVV10": -1.5, "r²SCAN": -2.1, "PBEsol": -1.5, "LDA": -1.0, "methods_agree_on_the_sign": "yes"}, "the polar phase's e33, in C/m²": {"r²SCAN+rVV10": 0.78, "r²SCAN": 0.92, "PBEsol": 0.75, "LDA": 0.64, "methods_agree_on_the_sign": "yes"}, "the polar phase's d33 with its plane clamped, in pm/V": {"r²SCAN+rVV10": 2.29, "r²SCAN": 2.65, "PBEsol": 2.25, "LDA": 1.93, "methods_agree_on_the_sign": "yes"}, "the monoclinic phase's static permittivity normal to the film, with its long axis (when stress-free) along the film's normal and its twofold axis in the film's plane": {"r²SCAN+rVV10": -0.2, "r²SCAN": -0.4, "PBEsol": -0.4, "LDA": -0.2, "methods_agree_on_the_sign": "too close to tell"}}, "r²SCAN+rVV10_structure_of_the_polar_phase": {"cell_A": [[10.299, 0.0, 0.0], [0.0, 9.872, 0.0], [-0.004, -0.024, 10.26]], "fractional_positions": {"Sn": "0.9820 0.9922 0.9955; 0.7678 0.4923 0.7447", "Hf": "0.9833 0.9897 0.5011; 0.0171 0.7607 0.2507; 0.9844 0.4905 0.4988; 0.0168 0.2610 0.7497; 0.7327 0.7601 0.4996; 0.7337 0.2596 0.5004; 0.5161 0.7581 0.7489; 0.5163 0.7594 0.2501; 0.4839 0.4896 0.0001; 0.4831 0.4910 0.5004; 0.5165 0.2609 0.7512; 0.2663 0.9891 0.2499; 0.2334 0.7598 0.0017; 0.2336 0.7603 0.5001; 0.2341 0.2581 0.9992", "Zr": "0.0152 0.7591 0.7497; 0.9841 0.4895 0.0010; 0.0165 0.2572 0.2503; 0.7649 0.9910 0.7498; 0.7674 0.9896 0.2506; 0.7340 0.7575 0.0007; 0.7665 0.4906 0.2520; 0.7344 0.2608 0.0002; 0.4842 0.9895 0.0003; 0.4836 0.9908 0.5007; 0.5159 0.2594 0.2507; 0.2661 0.9906 0.7516; 0.2665 0.4912 0.7507; 0.2662 0.4912 0.2495; 0.2337 0.2593 0.5002", "O": "0.8704 0.8551 0.8763; 0.8796 0.8520 0.6242; 0.8702 0.8510 0.3756; 0.8832 0.8526 0.1249; 0.9345 0.5861 0.8151; 0.8148 0.5877 0.5629; 0.9375 0.5869 0.3165; 0.8144 0.5863 0.0672; 0.8690 0.3528 0.8734; 0.8794 0.3539 0.6256; 0.8698 0.3517 0.3766; 0.8812 0.3525 0.1256; 0.9365 0.0883 0.8135; 0.8136 0.0866 0.5642; 0.9373 0.0853 0.3186; 0.8158 0.0859 0.0654; 0.6185 0.8937 0.8739; 0.6300 0.8966 0.6246; 0.6192 0.8964 0.3750; 0.6309 0.8955 0.1255; 0.6860 0.6619 0.8139; 0.5647 0.6627 0.5663; 0.6860 0.6639 0.3168; 0.5640 0.6614 0.0683; 0.6186 0.3973 0.8757; 0.6317 0.3988 0.6279; 0.6194 0.3970 0.3779; 0.6303 0.3978 0.1258; 0.6846 0.1627 0.8159; 0.5641 0.1654 0.5668; 0.6872 0.1634 0.3172; 0.5660 0.1616 0.0670; 0.3686 0.8509 0.8752; 0.3802 0.8513 0.6250; 0.3690 0.8521 0.3747; 0.3806 0.8513 0.1257; 0.4361 0.5871 0.8172; 0.3148 0.5878 0.5658; 0.4370 0.5872 0.3174; 0.3146 0.5867 0.0650; 0.3698 0.3517 0.8751; 0.3821 0.3535 0.6253; 0.3693 0.3538 0.3753; 0.3814 0.3521 0.1236; 0.4363 0.0871 0.8158; 0.3137 0.0865 0.5664; 0.4361 0.0860 0.3157; 0.3147 0.0865 0.0669; 0.1181 0.8983 0.8791; 0.1301 0.8971 0.6256; 0.1197 0.8979 0.3764; 0.1318 0.8960 0.1268; 0.1847 0.6641 0.8183; 0.0654 0.6625 0.5652; 0.1866 0.6642 0.3169; 0.0654 0.6615 0.0687; 0.1198 0.3966 0.8749; 0.1295 0.3979 0.6245; 0.1190 0.3973 0.3746; 0.1319 0.3932 0.1241; 0.1860 0.1642 0.8158; 0.0629 0.1630 0.5671; 0.1869 0.1619 0.3162; 0.0653 0.1607 0.0641"}}, "notes_on_the_results": {"doubts": ["In r²SCAN+rVV10, r²SCAN and PBEsol the tetragonal cell has distorted with the cell's own period, and only 40 to 73% of the Hf and Zr that could have eight bonds keep them. That can halve its permittivity. The other methods are in a less distorted form."]}, "run_times": ["one phase's search with PET-MAD, and its r²SCAN+rVV10 relaxations in our DFT code, 6 runs (96 atoms): 169 to 606 s each on 8 vCPUs (AMD EPYC).", "one phase's r²SCAN+rVV10 relaxations in our DFT code as a clamped film, with starts and steps from PET-MAD, 3 runs (96 atoms): 171 to 690 s each on 8 vCPUs (AMD EPYC, Intel Xeon).", "r²SCAN+rVV10 relaxations and responses to fields and strains, for 3 phases, in our DFT code (96 atoms): 7,040 s on 16 vCPUs (Intel Xeon).", "the phases relaxed again in r²SCAN, in our DFT code, with steps from PET-MAD (96 atoms): 301 s on 8 vCPUs (AMD EPYC).", "r²SCAN relaxations and responses to fields and strains, for 3 phases, in our DFT code (96 atoms): 3,059 s on 16 vCPUs (Intel Xeon).", "the phases relaxed again in PBEsol, in our DFT code, with steps from PET-MAD (96 atoms): 670 s on 8 vCPUs (Intel Xeon).", "PBEsol relaxations and responses to fields and strains, for 3 phases, in our DFT code (96 atoms): 1,396 s on 16 vCPUs (AMD EPYC).", "the phases relaxed again in LDA, in our DFT code, with steps from PET-MAD (96 atoms): 667 s on 8 vCPUs (Intel Xeon).", "LDA relaxations and responses to fields and strains, for 3 phases, in our DFT code (96 atoms): 4,689 s on 16 vCPUs (Intel Xeon).", "HSE06 single points in our DFT code, with a search for lower electronic states (96 atoms): 29 s on one H100."]}